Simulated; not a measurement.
{"formula": "LaPO4", "space_group": "Cmcm", "property": "Bader charges", "method": {"name": "r²SCAN, with Bader's analysis of the density", "program": "our DFT code", "known_error": "In our tests on over 100 crystals, our DFT code's and VASP's mean charges of an element differed by 0.01 e in the median, and by about 0.3 e at most, in perchlorates, where our DFT code's match a calculation with all the electrons."}, "notes": ["A Bader charge is not an oxidation state: in a salt it's usually smaller, and in an alloy it also counts how the atoms share the space.", "Our own script averages the atoms' charges, and gives any maximum of the density on a bond between two like atoms of a non-metal or metalloid to those atoms.", "The remaining notes are on the crystal's structure and ground state.", "The gap in r²SCAN is typically 20 to 30% too narrow, by our tests."], "values": {"mean_charges_e": {"La": 2.32, "P": 3.87, "O": -1.55}, "mean_basin_volumes_Å3": {"La": 18.3, "P": 2.8, "O": 15.7}}, "structure": {"cell": {"a": 7.193, "b": 6.413, "c": 7.287}, "sites": [["La", "4c", 0, 0.1502, 0.25], ["P", "4c", 0, 0.6529, 0.25], ["O", "8f", 0, 0.2006, 0.5819], ["O", "8g", 0.1716, 0.5098, 0.25]], "relaxed_in": "r²SCAN", "starting_structure": "a calculated one from the Open Quantum Materials Database"}, "ground_state": {"method": "r²SCAN", "program": "our DFT code", "energy_above_hull_meV_per_atom": 25, "magnetic_order": "none"}, "notes_on_the_results": {"notes": ["The remaining notes are on the crystal's structure and ground state.", "The crystal lies 25 meV per atom above another structure of this formula, a measured one (COD 9001647) in space group P2_1/c."]}, "run_times": {"this_property": ["Our DFT code, r²SCAN single point with Bader charges (12 atoms, 216 k-points): 24 s on 4 vCPUs (AMD EPYC)."]}}